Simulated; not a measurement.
{"formula": "BaTm2CuO5", "space_group": "Pnma", "property": "relaxed structure and ground state", "method": {"name": "LDA", "program": "our DFT code", "in_general": "The crystal is relaxed with density functional theory in our DFT code, a plane-wave PAW code, using LDA, the local density approximation, with spin. DFT starts from a learned potential's guess (PET-MAD or PET-OMat) where that lies near the starting structure, and from the starting structure too where the guess goes far. A few collinear magnetic orders are tried wherever a moment survives, and the relaxation keeps the starting symmetry unless such an order lowers it. All this is at 0 K, for perfectly ordered crystals, without zero-point energy, spin–orbit coupling, a Hubbard U or long-range dispersion forces.", "caveats": ["Tm's empty 4f level may really lie below the conduction band, and narrow the gap.", "Holding 4f in the core can leave false steps in formation energy against La and Lu, which keep it in the valence. We haven't measured them in LDA. A frozen 4f shell overstates the lanthanides' contraction. In our r²SCAN tests against measured cells, insulators' volumes were typically 2% too large with Pr or Nd and 1 to 2% too small with Dy to Tm, against 0.5% too large with Y, La or Lu.", "Its PAW files were made for PBE, and in tests two programs' LDA formation energies typically differed by 0.01 eV per atom, and by 0.02 in oxides.", "Our PAW files hold the 4f electrons of Tm in the core, as those of a trivalent ion, so its 4f moments and levels are left out unless a method treats that shell by name."]}, "notes": ["Tm is calculated as trivalent, with its 4f electrons held in the core, so their moment and levels are left out. Its PAW file is pslibrary's, regenerated by Quantum ESPRESSO 7.5's atomic code with an added f projector that was set by agreement with VASP.", "Holding 4f in the core can leave false steps in formation energy against La and Lu, which keep it in the valence. We haven't measured them in LDA. A frozen 4f shell overstates the lanthanides' contraction. In our r²SCAN tests against measured cells, insulators' volumes were typically 2% too large with Pr or Nd and 1 to 2% too small with Dy to Tm, against 0.5% too large with Y, La or Lu. Tm's empty 4f level may really lie below the conduction band, and narrow the gap."], "structure": {"cell": {"a": 11.816, "b": 5.501, "c": 6.911}, "sites": [["Ba", "4c", 0.0957, 0.25, 0.0701], ["Tm", "4c", 0.2116, 0.25, 0.6166], ["Tm", "4c", 0.4252, 0.25, 0.899], ["Cu", "4c", 0.3398, 0.25, 0.2864], ["O", "4c", 0.3985, 0.25, 0.5839], ["O", "8d", 0.0665, 0.5045, 0.6644], ["O", "8d", 0.2271, 0.0023, 0.3586]], "relaxed_in": "LDA", "starting_structure": "a calculated one from the Materials Project", "before_relaxation": {"space_group": "Pnma", "cell": {"a": 12.129, "b": 5.649, "c": 7.139}, "sites": [["Ba", "4c", 0.0961, 0.25, 0.0691], ["Tm", "4c", 0.213, 0.25, 0.6134], ["Tm", "4c", 0.4261, 0.25, 0.8972], ["Cu", "4c", 0.3392, 0.25, 0.2818], ["O", "4c", 0.3989, 0.25, 0.5869], ["O", "8d", 0.0682, 0.5034, 0.6592], ["O", "8d", 0.2277, 0.0021, 0.3574]]}}, "values": {"volume_Å3_per_atom": 12.48, "density_g_per_cm3": 9.15, "formation_energy_eV_per_atom": -3.118, "band_gap_eV": 0.58, "least_direct_gap_eV": 0.61, "magnetic_order_without_4f_moments": "antiferromagnetic", "net_spin_moment_without_4f_moments_μB_per_formula_unit": 0.0, "largest_atomic_spin_moment_without_4f_moments_μB": 0.51}, "notes_on_the_results": {"notes": ["Relaxed BaTm₂CuO₅: space group Pnma, 36 atoms in the primitive cell, 12.48 Å³ per atom, 9.15 g/cm³", "Neighbours: Ba has 11 O at 2.56 to 3.15 Å. Tm1 has 7 O at 2.22 to 2.29 Å. Tm2 has 7 O at 2.20 to 2.29 Å and 1 Cu at 2.86 Å. Cu has 5 O (2 at 1.94, 2 at 1.97 and 1 at 2.17 Å) and 2 Tm at 2.74 and 2.86 Å [CuO₅ square pyramid]. O1 has 1 Cu at 2.17 Å, 2 Tm at 2.20 and 2.22 Å and 3 Ba (1 at 2.56 and 2 at 2.75 Å). O2 and O3 have 1 Cu at 1.94 to 1.97 Å, 3 Tm at 2.22 to 2.29 Å and 2 Ba at 2.87 to 3.15 Å. The shortest Ba–Cu distance is 3.18 Å, Tm–Tm 3.19 Å, Ba–Tm 3.42 Å and Ba–Ba 3.69 Å.", "Formation energy: −3.118 eV per atom, from bcc Ba (space group Im-3m), hcp Tm (space group P6_3/mmc), fcc Cu (space group Fm-3m) and O₂ molecules.", "Magnetism: antiferromagnetic, with no net moment. Spins are opposed in half of the Cu–Cu pairs at 4.90 Å and in all at 5.50 Å. The spins form (010) layers 2.8 Å apart, two up and two down. The moments within atomic spheres, whose radii are about 0.4 of each atom's shortest bond and so grow with it, are Cu ±0.51, O2 ±0.08, O3 ±0.09 μB. Tm's 4f moment is left out, since its 4f electrons are held in the core.", "This is the lowest state found from 14 collinear starts. On the structure relaxed from parallel spins, rougher runs with fewer k-points give the states these energies in meV per Cu, by the share of Cu–Cu pairs that are opposed: this order (half at 4.90 Å, all at 5.50 Å, half at 5.53 Å, none at 5.93 Å and none at 6.91 Å), −30; half at 4.90 Å, all at 5.50 Å, half at 5.53 Å, none at 5.93 Å and all at 6.91 Å, −30; none at 4.90 Å, none at 5.50 Å, all at 5.53 Å, all at 5.93 Å and none at 6.91 Å, −24; half at 4.90 Å, all at 5.50 Å, half at 5.53 Å, half at 5.93 Å and none at 6.91 Å, −20; all at 4.90 Å, none at 5.50 Å, none at 5.53 Å, all at 5.93 Å and none at 6.91 Å, −20; parallel, 0. With the full k-points, and relaxed only where that promised a gain, this state lies 31 meV per Cu below parallel spins. Relaxing this order promised next to no gain, so its structure is the one to which the parallel start relaxed. The list leaves out further states, from −19.9 up. In the list, the state at 0 is a metal.", "Band gap (LDA): 0.58 eV, indirect. The least direct gap is 0.61 eV. That is in the zone of the magnetic cell, which is twice as large as the crystal's primitive cell and folds its bands."]}, "run_times": {"this_calculation": ["The learned potential PET-OMat, first guess at the structure, which DFT may not use (36 atoms): 10 s on 4 vCPUs (AMD EPYC).", "Our DFT code, LDA single point, 2 runs (36 atoms): 18 s (48 k-points, light settings) and 73 s (24 k-points, spin-polarised) on 4 vCPUs (AMD EPYC).", "Our DFT code, LDA single point, 17 runs (spin-polarised): from 15 s (36 atoms, 48 k-points, light settings) to 1.9 min (72 atoms, 54 k-points) on 16 vCPUs, summing to 14 min.", "Our DFT code, LDA relaxation (36 atoms, 80 k-points, spin-polarised, 9 steps): 4.6 min on 16 vCPUs (Intel Xeon).", "Our DFT code, LDA single point with band energies, 3 runs (72 atoms, 54 k-points, spin-polarised): from 85 s (bands at 10 k-points) to 20 min (bands at 70 k-points) on 16 vCPUs, summing to 25 min.", "Together these used 12 vCPU-hours."]}}